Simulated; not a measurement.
{"formula": "TlDySe2", "space_group": "R-3m", "property": "relaxed structure and formation energy", "method": {"name": "r²SCAN+rVV10", "program": "our DFT code", "known_error": "On compounds with a large volume per atom in our tests, it missed measured formation enthalpies by 0.06 eV per atom and volumes by 1.7% on average. Its competing phases and elements may have used one too. Put on one zero, their energies agreed within 0.13 meV per atom in nine of ten, but about one magnetic run in fifty ended in another state."}, "notes": ["A learned potential took the relaxation's first steps, and DFT finished it. No distortion of lower symmetry was looked for, except any that an order of spins or orbitals brings, so the crystal may be unstable against one.", "The values with spin–orbit coupling rest on a further run, with no atom moved. All the others leave it out. In our tests on six compounds, our DFT code and VASP differed by 0.01 eV per atom on average in the coupling's effect on the formation energy.", "The hull is built from a list of measured and predicted phases of these elements, in the same method. Most of those were relaxed by a learned potential and then loosely by DFT, which in a few left the potential's cell as it was.", "Our list of phases has no other structure of this formula, so none was compared.", "Dy is calculated as trivalent, with its 4f electrons held in the core, so their moment and levels are left out. Its PAW file is pslibrary's, regenerated with an added f projector that was set by agreement with VASP.", "The gap in r²SCAN+rVV10 is typically 20 to 30% too narrow, by our tests.", "Its values with spin–orbit coupling are our DFT code's without it, plus the changes that VASP finds in r²SCAN, since our DFT code can't add it with our PAW files that hold 4f electrons in the core."], "structure": {"cell": {"a": 4.127, "c": 23.085}, "sites": [["Tl", "3a", 0, 0, 0], ["Dy", "3b", 0, 0, 0.5], ["Se", "6c", 0, 0, 0.2353]], "relaxed_in": "r²SCAN+rVV10", "before_relaxation": {"source": "a calculated one from the Materials Project", "space_group": "R-3m", "cell": {"a": 4.164, "c": 23.19}, "sites": [["Tl", "3a", 0, 0, 0], ["Dy", "3b", 0, 0, 0.5], ["Se", "6c", 0, 0, 0.2346]]}}, "values": {"formation_energy_eV_per_atom": -1.604, "energy_above_hull_meV_per_atom": 0, "band_gap_eV": 1.43, "gap_is_direct": false, "least_direct_gap_eV": 2.33, "density_g_per_cm3": 7.68, "volume_Å3_per_atom": 28.37, "magnetic_order_without_4f_moments": "none", "formation_energy_with_spin_orbit_eV_per_atom": -1.569, "band_gap_with_spin_orbit_eV": 1.34, "least_direct_gap_with_spin_orbit_eV": 2.16, "dimensions_of_bonding": 3, "is_polar": false, "nearest_neighbours_Å": {"Dy–Se": 2.86, "Tl–Se": 3.29}, "neighbours": {"Tl": "6 Se at 3.29 Å [TlSe₆ octahedron, angles 78 to 102°]", "Dy": "6 Se at 2.86 Å [DySe₆ octahedron]", "Se": "3 Dy at 2.86 Å and 3 Tl at 3.29 Å"}, "lowest_mixture_of_other_formulas": [{"formula": "Tl3DySe3", "space_group": "P2_1/m", "share_of_atoms": 0.583, "formation_energy_eV_per_atom": -1.091, "structure_is_from": "Alexandria"}, {"formula": "Dy2Se3", "space_group": "Pnma", "share_of_atoms": 0.417, "formation_energy_eV_per_atom": -2.193, "structure_is_from": "the Materials Project"}], "energy_above_that_mixture_meV_per_atom": -54}, "measured": ["Measured: density 7.44 g/cm³ (α-NaFeO2 type, X-ray)."], "notes_on_the_results": {"notes": ["The formation energy is relative to hcp Tl, hcp Dy (with weak ferromagnetic 5d moments in r²SCAN+rVV10; another order or stacking of that metal may lie slightly lower) and trigonal Se.", "The relaxed crystal is itself among the listed phases, one from the Materials Project, and the Materials Project or the COD lists a sample in its space group.", "Formation energies here have false steps from one lanthanide to the next. The energy above the hull mostly cancels these steps. These calculations overstate the lanthanides' contraction. In our r²SCAN tests against measured cells, insulators' volumes were typically 2% too large with Pr or Nd and 1 to 2% too small with Dy to Tm, against 0.5% too large with Y, La or Lu.", "No moments survive from a start with parallel spins.", "The band gap is indirect, from the zone-boundary point k = (0, 0, 1.5) to a point near k = (0, 0.43, 1.08). The least direct gap lies at the zone-boundary point k = (0, 0, 1.5). Here k is in the reciprocal axes of the conventional cell.", "In VASP's r²SCAN, the gap with spin–orbit coupling is 1.39 eV, against 1.48 eV without it."]}, "run_times": {"relaxation_and_ground_state": ["The learned potential PET-OMat, first guess at the structure, which DFT may not use (4 atoms): 7 s on 4 vCPUs (AMD EPYC).", "Our DFT code, r²SCAN+rVV10 single point (4 atoms, 100 k-points, spin-polarised): 7 s on 4 vCPUs (AMD EPYC).", "Our DFT code, r²SCAN+rVV10 relaxation, 2 runs (4 atoms): 6 s (100 k-points, 5 steps) and 8 s (392 k-points, 2 steps) on 4 vCPUs (AMD EPYC).", "Our DFT code, r²SCAN+rVV10 single point with band energies, 3 runs (4 atoms, 100 k-points): from 6 s (bands at 26 k-points) to 8 s (bands at 68 k-points) on 4 vCPUs (AMD EPYC), summing to 20 s."]}}